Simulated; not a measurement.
{"formula": "NiPaU2S5", "space_group": "Cmc2_1", "property": "magnetic ground state among collinear orders", "method": {"name": "r²SCAN", "program": "dft", "known_error": "On compounds of Ce, Yb and the actinides in our tests, it told rightly whether a magnet has a net moment or is an antiferromagnet in 29 of 41, and gave moments to 30 of 43 that have no magnetic order. Its competing phases and elements may have used any of our builds. Put on one zero, their energies agreed within 0.13 meV per atom in nine of ten, but about one magnetic run in fifty ended in another state."}, "notes": ["The moments are spins alone, and a site's is that within a sphere whose radius is about 0.4 of its atom's shortest bond.", "A label such as U1 counts that element's sites, in the structure's order.", "The values with spin–orbit coupling rest on a further run, with no atom moved and the spins started along c. All the others leave it out. A small change in an actinide's spin doesn't show that the coupling matters little.", "The polarisation is averaged over about 0.1 eV.", "Few compounds of Pa have been made, so a missing competing phase is likelier than usual.", "A partly filled 5f shell has several states in r²SCAN, and a calculation can end in one that is up to 0.1 eV per atom above the lowest, with another gap and another ranking of the magnetic orders. In our tests, r²SCAN's volumes for metals with moments on uranium, plutonium or americium ran from 6% too small to 15% too large.", "The moments on protactinium and uranium are the spins alone, without the orbital moment, which opposes the spin and is usually as large or larger. The real moments on protactinium and uranium, and their order, may be quite different, and in many such metals they vanish.", "DFT can miss strong correlation in the 5f bands of protactinium and uranium, so the real states at the Fermi level may be quite different.", "r²SCAN can give a metal moments that are too large, or that the real one lacks, and can choose the wrong order."], "caution": "Some of these results are doubtful; see the notes after them.", "values": {"magnetic_order": "ferromagnetic", "kind_of_order_is_decided_in_this_method": false, "net_moment_μB_per_formula_unit": 6.77, "magnetisation_T": 0.43, "site_moments_μB": {"Ni": -0.09, "Pa": 0.75, "U1": 2.5, "U2": 2.49, "S1": -0.05, "S5": -0.04}, "spin_polarisation_at_fermi_level_percent": 66, "with_spin_orbit": {"sizes_of_spin_moments_μB": {"Pa": 0.68, "U": 2.33}, "net_spin_moment_μB_per_formula_unit": 6.38}, "without_it_on_the_same_k_points": {"sizes_of_spin_moments_μB": {"Pa": 0.75, "U": 2.49}, "net_spin_moment_μB_per_formula_unit": 6.77}, "list_of_orders": [{"order": "parallel spins", "energy_meV_per_magnetic_atom": 0}, {"order": "spins opposed in all of the Pa–U2 pairs at 4.06 Å, all of the Pa–U1 pairs at 4.08 Å, none at 4.38 Å, all of the Pa–U2 pairs at 5.15 Å, all at 5.52 Å and all of the Pa–U1 pairs at 5.54 Å", "energy_meV_per_magnetic_atom": 4.6}, {"order": "spins opposed in none of the Pa–U2 pairs at 4.06 Å, all of the Pa–U1 pairs at 4.08 Å, none at 4.38 Å, all of the Pa–U2 pairs at 5.15 Å, none at 5.52 Å and all of the Pa–U1 pairs at 5.54 Å", "energy_meV_per_magnetic_atom": 7.7}, {"order": "Pa opposed to U (spins opposed in all of the Pa–U2 pairs at 4.06 Å, all of the Pa–U1 pairs at 4.08 Å, all at 4.38 Å, all of the Pa–U2 pairs at 5.15 Å, all at 5.52 Å and all of the Pa–U1 pairs at 5.54 Å) (0.5 μB on Pa)", "energy_meV_per_magnetic_atom": 10.8}]}, "structure": {"cell": {"a": 3.747, "b": 16.479, "c": 12.001}, "sites": [["Ni", "4a", 0, 0.0549, 0], ["Pa", "4a", 0, 0.3232, 0.388], ["U", "4a", 0, 0.3825, 0.7179], ["U", "4a", 0, 0.3917, 0.0635], ["S", "4a", 0, 0.0045, 0.6654], ["S", "4a", 0, 0.1575, 0.3933], ["S", "4a", 0, 0.1832, 0.0548], ["S", "4a", 0, 0.1958, 0.7205], ["S", "4a", 0, 0.4846, 0.4057]], "relaxed_in": "r²SCAN", "starting_structure": "a calculated one from the Alexandria database"}, "ground_state": {"method": "r²SCAN", "program": "dft", "energy_above_hull_meV_per_atom": 40}, "notes_on_the_results": {"notes": ["By their coarse meshes of k-points, the list's energies can be several meV off.", "The magnetic order is undecided, since the lowest states are too close to rank with confidence. One of them has opposed spins and no net moment, and the values are for another. The pairs that S bridges at over 140° are Pa–S–U at 5.15 to 5.54 Å (142 to 156°); and U–S–U at 5.59 Å (150 to 166°).", "This is the lowest state found from 23 collinear starts. The list's distances and energies, per Pa or U atom, are from rougher runs with fewer k-points, on the structure relaxed from parallel spins. With the two compared states relaxed and with the full k-points, the best other state lies 3.8 meV per Pa or U atom higher. The list leaves out further states, from +15.6 up.", "Spin–orbit coupling takes the ground state's density of states at the Fermi level from 0.28 to 0.39 per eV per atom."]}}